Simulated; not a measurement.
{"formula": "Am3Si6N11", "space_group": "P4bm", "property": "orbital make-up of the electronic states", "method": {"name": "r²SCAN, with Löwdin's projections of the states", "program": "our DFT code", "known_error": "In our tests on 61 crystals, our DFT code and VASP agreed within 0.05 eV on a centre and 1 point on a share nine times in ten, but another choice of orbitals often changes a share by 10 to 60% of itself, and typically moves a centre by 0.1 eV, or by 0.3 for an early metal's d and 0.7 for a metal's p."}, "notes": ["Our DFT code projects the states on free atoms' orbitals, made orthogonal by Löwdin's method, and our own script averages over energy, so counts and shares are approximate.", "A shell's centre is the mean energy of the middle 80% of its filled states, over all its element's atoms, and its marks are the means around their 10% and 90% points. Its count includes its share of the bonds, so a formally empty shell has one too.", "What a shell has below the lowest energy that is counted, as in the 2s bands of N, O and F, is left out, so its count can be short.", "Energies are from the valence-band top, and states are counted down to −12 eV. A shell may have gaps between its marks, so its centre is a mean and needn't be a level. Weight in a distant band can pull a mark far out, and the centre too.", "In reality the 5f states of Am are much changed by spin–orbit coupling and by correlation, which are left out, so their figures are only a rough guide.", "The shares of the highest filled and the lowest empty state are means over any states that are degenerate with them. Those within 0.3 eV can differ, since a flatter band nearby can outweigh that state.", "The rest of the states lies in shells that aren't named, such as most elements' outer s, or in no orbital, as between the atoms. Most metals' empty p shells aren't projected on, so their neighbours' counts and shares take in part of that weight.", "The d shell of Am is wide enough to take in part of the neighbours' states, so its weight in the filled states can be too high.", "The remaining notes are on the crystal's structure and ground state.", "Nearly all the compounds of Am from which the hull is built are copies of like elements' compounds, so a missing competing phase is likelier than usual.", "A partly filled 5f shell has several states in r²SCAN, and a calculation can end in one that is up to 0.1 eV per atom above the lowest, with another gap and another ranking of the magnetic orders. In our tests against measurement, r²SCAN bound trivalent americium too weakly, by about 0.8 eV for each Am atom, and tetravalent by 0.4. So it can make americium divalent where it really isn't.", "The ground state's moments on americium are the spins alone, without the orbital moments that spin–orbit coupling brings. In trivalent americium, the usual kind, the orbital moment cancels the spin, so americium may really have no moment.", "r²SCAN puts the filled 5f levels of americium too high and the empty ones too low, so the real gap may be much wider than r²SCAN's.", "The ground state's two gaps alone don't show whether spin–orbit coupling has inverted the bands.", "With spin–orbit coupling a gap in r²SCAN is usually too narrow, unless the bands are inverted, so it needn't be nearer the real one than the gap without.", "r²SCAN can choose the wrong magnetic order, or give one to a crystal that really has none."], "values": {"filled_shells": {"Am 6d": {"electrons_per_atom": 1.3, "centre_eV": -3.45, "lower_mark_eV": -6.7, "upper_mark_eV": -1.3}, "Am 5f": {"electrons_per_atom": 6.3, "centre_eV": -0.76, "lower_mark_eV": -2.1, "upper_mark_eV": -0.1}, "Si 3p": {"electrons_per_atom": 1.1, "centre_eV": -5.6, "lower_mark_eV": -8.0, "upper_mark_eV": -3.2}, "N 2p": {"electrons_per_atom": 4.4, "centre_eV": -3.84, "lower_mark_eV": -7.6, "upper_mark_eV": -1.6}}, "shares_within_0.3_eV_of_the_valence_band_top_percent": {"Am 5f": 84, "N 2p": 11, "Am 6d": 3, "Si 3p": 1, "the rest": 2}, "shares_within_0.3_eV_of_the_conduction_band_bottom_percent": {"Am 5f": 81, "N 2p": 13, "Am 6d": 2, "Si 3p": 1, "the rest": 3}, "shares_of_the_highest_filled_state_percent": {"Am 5f": 79, "N 2p": 15, "Am 6d": 4, "Si 3p": 1, "the rest": 1}, "shares_of_the_lowest_empty_state_percent": {"Am 5f": 87, "N 2p": 7, "Am 6d": 1, "Si 3p": 1, "the rest": 3}, "other_spins_edge_below_the_valence_band_top_eV": 0.97, "other_spins_edge_above_the_conduction_band_bottom_eV": 2.44, "top_and_bottom_have_opposite_spins": false}, "structure": {"cell": {"a": 10.038, "c": 4.864}, "sites": [["Am", "2a", 0, 0, 0], ["Am", "4c", 0.1797, 0.6797, 0.0063], ["Si", "4c", 0.3819, 0.8819, 0.06], ["Si", "8d", 0.0787, 0.2091, 0.547], ["N", "2b", 0.5, 0, 0.0864], ["N", "4c", 0.3462, 0.8462, 0.7127], ["N", "8d", 0.0744, 0.2292, 0.1958], ["N", "8d", 0.0796, 0.8213, 0.6638]], "relaxed_in": "r²SCAN", "starting_structure": "a guess, made by putting other elements into another crystal's structure, with its cell estimated from like compounds, by learned potentials and a fit to DFT's volumes"}, "ground_state": {"method": "r²SCAN", "program": "our DFT code", "energy_above_hull_meV_per_atom": 0, "magnetic_order": "ferromagnetic"}, "run_times": {"this_property": ["Our DFT code, r²SCAN single point with density of states (40 atoms, 54 k-points, 432-point k-mesh for the density of states, spin-polarised): 7.6 min on 16 vCPUs (Intel Xeon)."]}}